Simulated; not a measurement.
{"formula": "KCoF3", "space_group": "Pm-3m", "property": "relaxed structure and ground state", "method": {"name": "B3LYP", "program": "dft", "in_general": "The crystal is relaxed with density functional theory in a plane-wave PAW code, using B3LYP, a hybrid functional that was fitted to molecules, with a fifth of exact exchange, with spin. DFT starts from a learned potential's guess (PET-MAD or PET-OMat) where that lies near the starting structure, and from the starting structure too where the guess goes far. A few collinear magnetic orders are tried wherever a moment survives, and the relaxation keeps the starting symmetry unless such an order lowers it. All this is at 0 K, for perfectly ordered crystals, without zero-point energy, spin–orbit coupling, a Hubbard U or long-range dispersion forces. Here r²SCAN relaxes each crystal first and searches its magnetic orders. B3LYP then relaxes it again on a coarser k-mesh, and its energy is corrected to the usual mesh by the change that r²SCAN shows between the two. In HSE06, where we tested it, that leaves an error of about 2 meV per atom in an insulator, and up to 20 in a metal. Where both functionals give a crystal no moments and a gap of over 0.15 eV, and r²SCAN shows that the coarser mesh displaces its structure, that is corrected in the same way.", "caveats": ["The hcp Co that was compared keeps the crystal's symmetry. In our tests in HSE06, a state of its d orbitals with lower symmetry lay up to 0.11 eV per atom below that, though still above fcc Co."]}, "notes": ["The hcp Co that was compared keeps the crystal's symmetry. In our tests in HSE06, a state of its d orbitals with lower symmetry lay up to 0.11 eV per atom below that, though still above fcc Co."], "caution": "Some of these results are doubtful; see the notes after them.", "structure": {"cell": {"a": 4.113}, "sites": [["K", "1a", 0, 0, 0], ["Co", "1b", 0.5, 0.5, 0.5], ["F", "3c", 0, 0.5, 0.5]], "relaxed_in": "B3LYP", "starting_structure": "a measured one from the Crystallography Open Database", "before_relaxation": {"space_group": "Pm-3m", "cell": {"a": 4.071}, "sites": [["K", "1a", 0, 0, 0], ["Co", "1b", 0.5, 0.5, 0.5], ["F", "3c", 0, 0.5, 0.5]]}}, "values": {"volume_Å3_per_atom": 13.92, "density_g_per_cm3": 3.7, "formation_energy_eV_per_atom": -2.791, "band_gap_eV": 4.83, "least_direct_gap_eV": 4.85, "magnetic_order": "antiferromagnetic", "net_spin_moment_μB_per_formula_unit": 0.0, "largest_atomic_spin_moment_μB": 2.63}, "measured": ["Measured at an unlisted temperature: a = 4.071 Å (Knox, Acta Crystallographica 14, 583, 1961; COD 2310428). The relaxed volume is 3.1% larger."], "notes_on_the_results": {"notes": ["Relaxed KCoF₃: space group Pm-3m, 5 atoms in the primitive cell, 13.92 Å³ per atom, 3.70 g/cm³", "Neighbours: K has 12 F at 2.91 Å [KF₁₂ cuboctahedron]. Co has 6 F at 2.06 Å [CoF₆ octahedron]. F has 2 Co at 2.06 Å (180° apart) and 4 K at 2.91 Å. The shortest K–Co distance is 3.56 Å.", "Formation energy: −2.791 eV per atom, from bcc K (space group Im-3m), ferromagnetic fcc Co (space group Fm-3m; B3LYP puts this form 191 meV per atom lower than hcp Co) and F₂ molecules.", "Magnetism: antiferromagnetic, with no net moment. Spins are opposed in all of the Co–Co pairs at 4.11 Å and in none at 5.82 Å. The spins form alternating (111) layers, 2.4 Å apart. The pairs that F bridges at over 140° are Co–F–Co at 4.11 Å (180°), all opposed. The moments within atomic spheres, whose radii are about 0.4 of each atom's shortest bond and so grow with it, are Co ±2.63 μB. This order is the lowest that a search in r²SCAN found from 17 collinear starts. When r²SCAN's parallel spins are started again from other bonds or larger moments, they lead to a lower state than before, on which B3LYP wasn't run. So a lower state may have been missed, and no energy between orders is given.", "B3LYP began from r²SCAN's result, and ran on a coarser k-mesh. r²SCAN makes this crystal a metal, unlike B3LYP, so it can't correct the energy for that mesh, which may leave it off by a few meV per atom.", "r²SCAN had relaxed the crystal to 13.30 Å³ per atom.", "Band gap (B3LYP): 4.83 eV, indirect. The least direct gap is 4.85 eV. That is in the zone of the magnetic cell, which is twice as large as the crystal's primitive cell and folds its bands. On this structure r²SCAN has no gap."], "on_the_method": {"caveats": ["This order is the lowest that a search in r²SCAN found from 17 collinear starts. When r²SCAN's parallel spins are started again from other bonds or larger moments, they lead to a lower state than before, on which B3LYP wasn't run. So a lower state may have been missed, and no energy between orders is given."]}}, "run_times": {"this_calculation": ["r²SCAN single point, 33 runs: from 1 s (5 atoms, 7×7×7 k-mesh, light settings) to 68 s (10 atoms, 648 k-points, spin-polarised) on 4 vCPUs (AMD EPYC), summing to 6.0 min.", "r²SCAN single point, 2 runs (spin-polarised): 11 s (10 atoms, 9×9×9 k-mesh) and 13 s (5 atoms, 1,152 k-points) on 16 vCPUs (AMD EPYC).", "r²SCAN relaxation, 3 runs (spin-polarised): from 21 s (5 atoms, 9×9×9 k-mesh, 5 steps) to 34 s (10 atoms, 4×4×4 k-mesh, 7 steps) on 4 vCPUs (AMD EPYC), summing to 88 s.", "r²SCAN relaxation, 6 runs (spin-polarised): from 19 s (5 atoms, 1,296 k-points, 4 steps) to 89 s (10 atoms, 4×4×4 k-mesh, 11 steps) on 16 vCPUs, summing to 4.2 min.", "B3LYP single point, 5 runs (spin-polarised): from 23 s (5 atoms, 128 k-points) to 3.0 min (10 atoms, 5×5×5 k-mesh) on 16 vCPUs (AMD EPYC), summing to 4.9 min.", "PBEsol+U single point, 8 runs (spin-polarised): from 2 s to 3 s (both of those: 10 atoms, 25 k-points) on 4 vCPUs (AMD EPYC), summing to 17 s.", "PBEsol+U search for the lowest filling of the orbitals, 2 runs (spin-polarised, light settings): 6 s (10 atoms, 25 k-points) and 9 s (5 atoms, 36 k-points) on 4 vCPUs (AMD EPYC).", "B3LYP relaxation, 2 runs (spin-polarised, 5 steps): 2.4 min (5 atoms, 128 k-points) and 2.9 min (10 atoms, 4×4×4 k-mesh) on 16 vCPUs.", "r²SCAN single point with band energies (10 atoms, 9×9×9 k-mesh, bands at 189 k-points, spin-polarised): 17 s on 16 vCPUs (AMD EPYC).", "B3LYP single point, with its SCF unconverged (10 atoms, 5×5×5 k-mesh, spin-polarised): 17 s on 16 vCPUs (AMD EPYC).", "B3LYP single point with band energies, with its SCF unconverged (10 atoms, 5×5×5 k-mesh, bands at 6 k-points, spin-polarised): 12 s on 16 vCPUs (AMD EPYC).", "B3LYP single point with band energies (10 atoms, 5×5×5 k-mesh, bands at 6 k-points, spin-polarised): 2.0 min on 16 vCPUs (AMD EPYC).", "Together these used 5.2 vCPU-hours."]}}